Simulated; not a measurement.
{"formula": "Sr4Hf3O10", "space_group": "I4/mmm", "property": "refractive index and optical absorption", "method": {"name": "r²SCAN by independent particles, moved to HSE06's gap, without excitons, local fields, phonons or spin–orbit coupling", "program": "dft", "known_error": "In our tests on 54 crystals with direct gaps over 1.2 eV, it missed the refractive index measured below the gap by 3% on average, while Abbe numbers were about a quarter too high, and absorption near the edge was often only half the measured."}, "notes": ["The remaining notes are on the crystal's structure and ground state.", "The gap in r²SCAN is typically 20 to 30% too narrow, by our tests."], "caution": "Some of these results are doubtful; see the notes after them.", "values": {"refractive_index_at_long_wavelengths": 1.92, "electronic_permittivity": 3.7, "refractive_index_at_589_nm": 1.95, "refractive_index_at_589_nm_by_polarisation": {"across c": 1.95, "along c": 1.96}, "birefringence_at_long_wavelengths": 0.015, "birefringence_at_589_nm": 0.016, "abbe_number": 43, "onset_of_direct_absorption_at_1_per_μm_eV": 5.88, "onset_above_band_gap_eV": 0.59, "onset_of_direct_absorption_at_10_per_μm_eV": 6.22, "direct_absorption_at_589_nm_per_μm": 0, "efficiency_of_an_ideal_solar_cell_0.5_μm_thick_by_direct_absorption_percent": 0.0}, "structure": {"cell": {"a": 4.112, "c": 29.123}, "sites": [["Sr", "4e", 0, 0, 0.2957], ["Sr", "4e", 0, 0, 0.4303], ["Hf", "2a", 0, 0, 0], ["Hf", "4e", 0, 0, 0.1424], ["O", "4c", 0, 0.5, 0], ["O", "4e", 0, 0, 0.0708], ["O", "4e", 0, 0, 0.2132], ["O", "8g", 0, 0.5, 0.1409]], "relaxed_in": "r²SCAN", "starting_structure": "a calculated one from the Materials Cloud three-dimensional crystals database, as copied in the data set Massive Atomic Diversity"}, "ground_state": {"method": "r²SCAN", "program": "dft", "energy_above_hull_meV_per_atom": 30, "magnetic_order": "none"}, "notes_on_the_results": {"notes": ["Every transition is moved up by 1.07 eV, which makes the least direct gap 5.52 eV, as in HSE06. The band gap in HSE06 is 5.29 eV, and without phonons nothing is absorbed between the two.", "The transition across r²SCAN's least direct gap, at Γ, is forbidden or nearly so: its Kane energy 2|p|²/m is under 0.01 eV. The first transition at that point whose mean Kane energy is 1 eV or more lies 0.41 eV higher.", "Direct absorption that is under 1 per μm, but can still matter in a thick piece, begins at the least direct gap of 5.52 eV.", "Some polarisation reaches 1 per μm at 5.86 eV, and at 5.95 eV all of them do, a spread of 0.09 eV. By axis, it is first reached at 5.86 eV across c and 5.95 eV along c.", "Up to 13 eV, the mean ε₂, smoothed, has peaks of 6.3 at 8.4 eV and 4.2 at 11.5 eV.", "Spin–orbit coupling, which is left out, narrows the least direct gap by 0.09 eV, and may move the onsets by as much.", "The onsets share the error of HSE06's gap. In our tests on crystals other than halides to which it gave 4 to 6 eV, HSE06 missed 14 measured band gaps by 0.4 eV on average, nearly always too narrow, and 28 edges of absorption by as much, either way.", "The remaining notes are on the crystal's structure and ground state.", "Another structure of this formula, one from the Materials Project in space group Cmce, lies 20 meV per atom below the crystal."]}, "run_times": {"this_property": ["HSE06 single point with band energies (17 atoms, 25 k-points, bands at 1 k-point): 28 s on 16 vCPUs (AMD EPYC).", "r²SCAN single point with independent-particle optics, 2 runs (17 atoms, 81 k-points): 11 s (1 k-point for the optics, 66 empty bands) and 3.0 min (88 empty bands) on 4 vCPUs (AMD EPYC).", "Together these used 20 vCPU-minutes."]}}